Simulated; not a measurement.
{"formula": "RbGaCr2O8", "space_group": "C2/m", "property": "point defect", "of": {"defect": "Cr vacancy"}, "method": {"name": "DD-RSH-CAM supercell at one k-point, with the atoms held where r²SCAN left them after a search in PBEsol, and corrected for its size", "program": "VASP 6.6.1, with our DFT code for the band gap and the permittivities, and pydefect 0.10.1 for the correction"}, "notes": ["Charges from +2 to −6 were calculated, in a supercell of 48 atoms whose images lie 9.7 Å apart. There, at one mean-value k-point, away from Γ, VASP relaxed 72 defect structures with PBEsol, and then, with r²SCAN, the best at each charge that the defect held. A relaxation stops, often at its first step in the second functional, once it is predicted to gain under 4 meV more in the first or 8 meV in the second, and that gain is counted. One that runs out of steps may have up to 50 meV left. The size correction (after Kumagai and Oba) uses a static permittivity of 5.4 to 9.1 by axis.", "Only the nearest neighbours are listed, so longer bonds may be left out.", "The remaining notes are on the crystal's structure and ground state.", "In a chromate or an alkali metal's vanadate, the gap in r²SCAN can be too wide, as four were by 15 to 23% in our tests."], "caution": "Some of these results are doubtful; see the notes after them.", "structure": {"cell": {"a": 8.59, "b": 5.442, "c": 8.035, "beta": 95.94}, "sites": [["Rb", "2a", 0, 0, 0], ["Ga", "2c", 0, 0, 0.5], ["Cr", "4i", 0.3771, 0, 0.695], ["O", "4i", 0.2278, 0, 0.5518], ["O", "4i", 0.3231, 0, 0.8794], ["O", "8j", 0.0159, 0.2491, 0.327]], "relaxed_in": "r²SCAN", "starting_structure": "a calculated one from the Materials Cloud three-dimensional crystals database, as copied in the data set Massive Atomic Diversity"}, "values": {"host_band_gap_eV": 5.86, "stable_charges": [2, 1, 0, -1], "transition_levels": [{"charges": "+2/+1", "above_valence_band_eV": 1.44, "below_conduction_band_eV": 4.42}, {"charges": "+1/0", "above_valence_band_eV": 4.34, "below_conduction_band_eV": 1.52}, {"charges": "0/-1", "above_valence_band_eV": 4.4, "below_conduction_band_eV": 1.45}]}, "ground_state": {"method": "r²SCAN", "program": "our DFT code", "energy_above_hull_meV_per_atom": 0, "magnetic_order": "none"}, "notes_on_the_results": {"notes": ["VASP then ran DD-RSH-CAM on eight of the defect's structures and on the perfect cell, with the atoms held. Those are the states that were stable in r²SCAN or might become so, and the hybrid hasn't tested any other charge. The valence-band top is the perfect cell's highest level, moved by r²SCAN's step from its k-point to the true top, and the gap of 5.9 eV is DD-RSH-CAM's by our DFT code. DD-RSH-CAM's share of exact exchange falls from 100% at short range to 31% at long range, which is the inverse of the crystal's electronic permittivity, and is half way between at 0.4 Å. Where a band edge is made of d levels whose shell isn't full, DD-RSH-CAM's gap can be far too wide: by 1 to 3 eV in the monoxides from MnO to NiO (Liu et al., 2020, J. Phys.: Condens. Matter 32, 015502). In our tests it is 0.7 eV too wide in TiO₂, whose shell is empty, and in LiCoO₂, whose cobalt has no moment, it is 6.5 eV where HSE06 gives 4.2.", "As the Fermi level rises through the gap, the defect's charge goes from +2 to +1, then 0, then −1. (+2/+1) lies 1.44 eV above the valence-band top and 4.42 eV below the conduction-band bottom. (+1/0) lies 4.34 eV above the valence-band top and 1.52 eV below the conduction-band bottom. (0/−1) lies 4.40 eV above the valence-band top and 1.45 eV below the conduction-band bottom.", "Counting from the valence-band top, the study from r²SCAN's energies, in HSE06's gap of 3.8 eV, has (+2/+1) at 1.05 eV; (+1/0) at 2.85 eV; (0/−1) at 3.34 eV. That puts (+2/+1) 2.72 eV, (+1/0) 0.92 eV and (0/−1) 0.42 eV below HSE06's conduction-band bottom.", "At a charge of −1, with one unpaired electron and 85% of the atoms' spin on one O, one O atom nearby moves 1.9 Å, into the empty site, and then has 2 O at 1.39 to 1.42 Å. At a charge of 0, one O atom nearby moves 1.9 Å, into the empty site, and then has 2 O at 1.38 to 1.60 Å, while one other O atom moves 1.1 Å, and 4 atoms have between them formed 2 O–O bonds of 1.39 Å. At a charge of +1, with one unpaired electron and 75% of the atoms' spin on two O, one O atom nearby moves 1.8 Å, into the empty site, and then has 1 O at 1.30 Å, while one other O atom moves 1.7 Å, and 4 atoms have between them formed 2 O–O bonds of 1.30 Å. At a charge of +2, one O atom nearby moves 1.7 Å, into the empty site, and then has 1 O at 1.23 Å, while one other O atom moves 1.6 Å, and 4 atoms have between them formed 2 O–O bonds of 1.23 Å.", "At a charge of +2, DD-RSH-CAM leaves a force of 3.9 eV/Å, net of any in the perfect cell, on an atom, so that state might gain up to some tenths of an eV by relaxing.", "At a charge of −4 at least one starting structure didn't settle, or rearranged the whole cell, and is left out. At a charge of −4 or above, the vacancy's holes can bond the anions around it in many ways. So further starting structures brought those anions together, or moved one towards the empty site. The most promising new structures, if any, were also relaxed in r²SCAN, and count where it finds them clearly lower. A still lower one isn't ruled out.", "The charge 0 is stable by only 0.03 eV, which is within this method's error, so it may not be stable at all. In the study in r²SCAN, the last electron at a charge of −1 is bound hardly more deeply, if at all, than one that traps itself in the perfect crystal, which gains 0.55 eV with its self-interaction avoided. So it may belong or pass to the host, and that charge may not be stable."], "on_the_method": {"known_error": "This sort of defect wasn't checked systematically, but donors' levels deeper than 0.1 eV were 0.4 eV from measured ones on average, and anion vacancies' 0.2 eV."}}, "run_times": {"this_property": ["Our DFT code, r²SCAN DFPT permittivity and Born charges with their ground state (12 atoms, 96 k-points, further k-points of its own for the field's response): 14 s on 16 vCPUs (AMD EPYC).", "Our DFT code, RPA@r²SCAN dielectric matrix at one q-point with its ground state (12 atoms, 3 k-points, 779 empty bands, 150 eV screening cutoff): 15 s on 16 vCPUs (Intel Xeon).", "Our DFT code, DD-RSH-CAM single point (12 atoms, 63 k-points): 62 s on 16 vCPUs (Intel Xeon).", "Our DFT code, DD-RSH-CAM's screened stand-in single point with band energies (12 atoms, 63 k-points, bands at 5 k-points): 1.7 min on 16 vCPUs (Intel Xeon).", "Our DFT code, r²SCAN single point (12 atoms, 48 k-points): 9 s on 4 vCPUs (Intel Xeon).", "Our DFT code, HSE06 single point with band energies (12 atoms, 63 k-points, bands at 5 k-points): 86 s on 16 vCPUs (AMD EPYC).", "Our DFT code, r²SCAN single point with band energies (12 atoms, 108 k-points, bands at 4 k-points): 12 s on 4 vCPUs (Intel Xeon).", "Our DFT code, r²SCAN DFPT Γ-point phonons, permittivity and Born charges with their ground state (12 atoms, 96 k-points, further k-points of its own for the field's response): 29 s on 16 vCPUs (AMD EPYC).", "pydefect, finite-size charge corrections, 80 runs: 1 to 3 s each on 4 vCPUs, summing to 3.2 min.", "Its runs, timed or not, include those on the perfect crystal, and the semilocal search for the defect's structures."]}}